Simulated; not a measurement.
{"formula": "Ca2Cu4GeSi3", "space_group": "P-4m2", "property": "orbital make-up of the electronic states", "method": {"name": "r²SCAN, with Löwdin's projections of the states", "program": "our DFT code", "known_error": "In our tests on 61 crystals, our DFT code and VASP agreed within 0.05 eV on a centre and 1 point on a share nine times in ten, but another choice of orbitals often changes a share by 10 to 60% of itself, and typically moves a centre by 0.1 eV, or by 0.3 for an early metal's d and 0.7 for a metal's p."}, "notes": ["Our DFT code projects the states on free atoms' orbitals, made orthogonal by Löwdin's method, and our own script averages over energy, so counts and shares are approximate.", "A shell's centre is the mean energy of the middle 80% of its filled states, over all its element's atoms, and its marks are the means around their 10% and 90% points. Its count includes its share of the bonds, so a formally empty shell has one too.", "Energies are from the Fermi level, and states are counted down to −12 eV, or −17 for Ge 4s, Ge 4p and Si 3p. A shell may have gaps between its marks, so its centre is a mean and needn't be a level. Weight in a distant band can pull a mark far out, and the centre too.", "Densities of states are of both spins, and are converged to about 5%, except beside narrow peaks and in dips. Those at the Fermi level are averaged over about 0.1 eV, so beside a steep edge they take in its tail.", "The rest of the states lies in shells that aren't named, such as most elements' outer s, or in no orbital, as between the atoms. Most metals' empty p shells aren't projected on, so their neighbours' counts and shares take in part of that weight.", "The empty d shell of Ca is projected on for the shares, and not for the counts.", "The d shell of Ca is wide enough to take in part of the neighbours' states, so its weight at the Fermi level can be too high."], "structure": {"cell": {"a": 4.037, "c": 10.03}, "sites": [["Ca", "2g", 0, 0.5, 0.2444], ["Cu", "1a", 0, 0, 0], ["Cu", "1b", 0.5, 0.5, 0], ["Cu", "2g", 0, 0.5, 0.6376], ["Ge", "1c", 0.5, 0.5, 0.5], ["Si", "1d", 0, 0, 0.5], ["Si", "2g", 0, 0.5, 0.8724]], "relaxed_in": "r²SCAN", "starting_structure": "a calculated one from the Alexandria database"}, "values": {"filled_shells": {"Cu 3d": {"electrons_per_atom": 9.7, "centre_eV": -3.7, "lower_mark_eV": -4.7, "upper_mark_eV": -2.6}, "Ge 4s": {"electrons_per_atom": 1.6, "centre_eV": -8.73, "lower_mark_eV": -11.6, "upper_mark_eV": -2.3}, "Ge 4p": {"electrons_per_atom": 3.2, "centre_eV": -3.67, "lower_mark_eV": -7.9, "upper_mark_eV": -0.8}, "Si 3p": {"electrons_per_atom": 3.5, "centre_eV": -3.04, "lower_mark_eV": -6.0, "upper_mark_eV": -0.5}}, "states_at_the_fermi_level_per_eV_per_atom": 0.34, "mean_states_per_eV_per_atom_in_ranges_from_the_fermi_level": {"−1.5 to 0 eV": 0.43, "−0.3 to 0 eV": 0.37, "0 to 0.3 eV": 0.33, "0 to 1.5 eV": 0.26}, "shares_at_the_fermi_level_percent": {"Si 3p": 42, "Ca 3d": 16, "Cu 3d": 15, "Ge 4p": 9, "Ge 4s": 2, "the rest": 15}, "states_at_the_fermi_level_per_eV_per_atom_of_its_element": {"Ca 3d": 0.27, "Cu 3d": 0.13, "Ge 4s": 0.082, "Ge 4p": 0.3, "Si 3p": 0.48}}, "ground_state": {"method": "r²SCAN", "program": "our DFT code", "energy_above_hull_meV_per_atom": 64, "magnetic_order": "none"}, "notes_on_the_results": {"notes": ["Within 1.5 eV of the Fermi level the density of states, per eV and atom and averaged over about 0.1 eV, is highest (0.52) at −1.30 eV. Within 1.5 eV of the Fermi level it is lowest (0.11) at +1.25 eV."]}, "run_times": {"this_property": ["Our DFT code, r²SCAN single point with density of states, 2 runs (10 atoms, 324 k-points, 1,792-point k-mesh for the density of states): 41 to 46 s each on 16 vCPUs (Intel Xeon).", "Of these, the runs added for the analysis of the shells (methods run: r²SCAN) used 12 vCPU-minutes.", "Of these, the runs added for the analysis of the Fermi level (methods run: r²SCAN) used 11 vCPU-minutes.", "A calculation may also rest on runs that weren't added for it."]}}